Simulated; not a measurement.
{"formula": "Cu2MnSbO4", "space_group": "P-3m1", "property": "Mössbauer parameters", "of": {"nucleus": "121Sb"}, "method": {"name": "r²SCAN", "program": "dft", "known_error": "In our tests its isomer shifts missed 16 measured ones by 0.5 mm/s on average, and its quadrupole couplings missed 83 measured ones of various elements, three of them Sb's, by 10% in the median."}, "notes": ["The parameters are for atoms at rest. Velocities are for the γ ray of 37.13 keV. They are calculated without the U, on the structure and in the magnetic order that r²SCAN+U gave. The coupling is eQVzz, for the ground level's tabulated quadrupole moment Q of −543 mb (Stone, IAEA, INDC(NDS)-0833, 2021).", "The hyperfine field rests on the calculated magnetic order, leaves out its orbital and dipolar parts, and isn't given as a value. At Sb in Pd₂MnSb it was 15% too large (Phys. Rev. C 13, OSTI 7362589).", "The isomer shift is against InSb, from the density at the nucleus by a straight line that is fitted to the measured shifts of 16 sites. In our tests that line put InSb itself at +0.47 mm/s, and not at zero. How well it ranks similar crystals hasn't been tested.", "Spin–orbit coupling is left out, which can move the gradients at and beside Sb. In our tests it moved some heavy elements' by next to nothing, and Bi's in Bi₂Se₃ by over half.", "The gradients are those of the magnetic state, whose order, uneven filling of the orbitals or slight distortion can give a site a gradient or an asymmetry that the structure's symmetry forbids.", "The remaining notes are on the crystal's structure and ground state.", "r²SCAN+U can choose the wrong magnetic order, or give one to a crystal that really has none."], "caution": "The crystal's structure or ground state is in some doubt; see the notes after the results.", "structure": {"cell": {"a": 3.323, "c": 11.58}, "sites": [["Cu", "2d", "1/3", "2/3", 0.2339], ["Mn", "1a", 0, 0, 0], ["Sb", "1b", 0, 0, 0.5], ["O", "2d", "1/3", "2/3", 0.0796], ["O", "2d", "1/3", "2/3", 0.392]], "relaxed_in": "r²SCAN+U (U = 1.7 eV on Mn)", "starting_structure": "a calculated one from the Alexandria database"}, "values": {"sites": {"Sb": {"isomer_shift_mm_per_s": -11.6, "quadrupole_coupling_mm_per_s": -2.1, "Vzz_1e21_V_per_m2": 4.8, "asymmetry": 0, "Vzz_axis": "along c", "contact_hyperfine_field_T": null}}}, "ground_state": {"method": "r²SCAN+U", "program": "dft", "energy_above_hull_meV_per_atom": 335, "magnetic_order": "ferromagnetic", "kind_of_order_is_decided_in_this_method": false}, "notes_on_the_results": {"notes": ["At Sb the calculation gives a contact hyperfine field of −22.0 T, counted as positive along the crystal's net spin moment.", "By Löwdin's projections, Sb's valence shell holds 1.89 s and 1.72 p electrons, of which the p orbital along the axis of Vzz holds 0.55 electrons, and the two across it 0.58 each on average. These counts move charge from anions to cations, so they compare only between sites with like neighbours, and to about 0.03 electron. In our tests an imbalance of under 0.2 electron followed the gradient poorly. In a few test crystals an s electron was worth about −19 mm/s of shift, and a p electron +1.", "The remaining notes are on the crystal's structure and ground state.", "The magnetic order is undecided, since the lowest states are too close to rank with confidence.", "The Mn ions lie on a symmetry axis and, by a rough count from the net moment, may have their d level partly filled. Uniform strains that split it led to no clearly lower state, but no run started from a Jahn–Teller distortion that alternates from ion to ion. So r²SCAN+U could have missed a gap that needs such a distortion, or an order of the orbitals or charges.", "The electrons with a U may settle in several states, and this is the lowest that a search found in this cell.", "The crystal comes out as a metal with its U, which suits insulators: a U favours moments, and an order of charges or orbitals that would open a gap can be missed."]}, "run_times": {"this_property": ["r²SCAN single point (8 atoms, 98 k-points, spin-polarised): 15 s on 4 vCPUs (AMD EPYC).", "r²SCAN single point, 2 runs (8 atoms, 972 k-points, spin-polarised): 18 to 25 s each on 16 vCPUs (AMD EPYC).", "r²SCAN single point with electric field gradients, 2 runs (8 atoms, spin-polarised): 55 s (1,800 k-points) and 56 s (4,116 k-points) on 16 vCPUs (AMD EPYC).", "Together these used 42 vCPU-minutes."]}}